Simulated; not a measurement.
{"material": "amorphous Si₆₂Al₂₈Mg₁₀ oxide", "family": "silicate glasses and oxynitrides", "design": {"base": "Si", "second": "Mg", "second_percent": 10, "third": "Al", "third_percent": 28, "fourth": null, "fourth_percent": 0, "nitrogen": 0}, "nominal_atomic_percent": {"Al": 10.14, "Mg": 3.62, "O": 63.77, "Si": 22.46}, "method": "One cell of this glass, which learned potentials quenched from the melt and DFT then relaxed. One cell's values scatter about the glass's. Springs kept the hot anions from pairing. So fast a quench leaves more disorder than a real glass has, and the composition may really crystallise or unmix. VASP then calculated the cells in r²SCAN+rVV10 at one k-point, without spin. A cell counts as relaxed if no force is over 0.15 eV/Å. A learned potential proposes how the ions follow a strain or a field, and directions in which it slides are pinned. That can leave one cell's modulus a fifth too high. The moduli are Voigt's averages, an upper bound. Neighbours are counted within 1.32 times the cation's usual distance to its three nearest anions, and their means are over the cations. The mean bond length averages each kind of bond's median. The formation energy is from the elements' crystals and molecules, whose runs had their own cutoff and k-meshes, with no correction. The electrons' responses are plain r²SCAN's. The spectrum is of independent electrons on a finer mesh, with the empty bands raised by HSE06's shift. Tauc's line is fitted where α is 30,000 to 200,000 per cm, and no gap is given where it ends well below the cells' lowest transitions. The index is at 633 nm, from ε∞ in a finite field, with that spectrum's dispersion.", "check_against_measurements": {"summary": "Against measurements on dense films and bulk glasses of oxides and oxynitrides, this method's mean error, and its root-mean-square error in a change, were: density 1% low and 5% (45 cases); Young's modulus 18% low and 21% (29 cases); index 1% high and 3% (34 cases); dielectric constant κ 3% low and 37% (76 cases); Tauc gap 13% low and 23% (31 cases, and 1 with no value). Over amorphous materials of all sorts, they were 1% high and 2% for 50 bond lengths, and 1% high and 13% for 53 coordination numbers. No formation energy or thermal conductivity was compared.", "properties": {"density": {"bar": "met", "least_change_taken_as_resolved": "12%"}, "Young's modulus": {"bar": "missed, with an error in a change of 21% (23% among films), against a bar of 11% and 64% for predicting no change", "least_change_taken_as_resolved": "26%"}, "refractive index": {"bar": "missed, with an error in a change of 4.1% among films, against a bar of 3.5% and 19% for predicting no change", "least_change_taken_as_resolved": "7%"}, "dielectric constant κ": {"bar": "missed, with an error in a change of 37% (45% among films), against a bar of 15% and 90% for predicting no change", "least_change_taken_as_resolved": "57%"}, "Tauc gap": {"bar": "missed, with an error in a change of 23%, against a bar of 9% and 39% for predicting no change", "least_change_taken_as_resolved": "26%"}, "mean bond length": {"bar": "missed, with an error in a change of 2.7% among films, against a bar of 2% and 22% for predicting no change", "least_change_taken_as_resolved": "4%"}, "mean coordination number": {"bar": "missed, with an error in a change of 13% (15% among films), against a bar of 10% and 69% for predicting no change", "least_change_taken_as_resolved": "17%"}}}, "atoms_in_the_cell": {"Al": 10, "Mg": 3, "O": 62, "Si": 22}, "density_g_per_cm3": 2.503, "youngs_modulus_gpa": 78.68, "mean_coordination": 4.171, "mean_bond_length_angstrom": 1.724, "formation_energy_ev_per_atom": -3.01, "bulk_modulus_gpa": 46.395, "shear_modulus_gpa": 32.316, "failures": [], "structure_from_the_learned_potential": {"cubic_cell_side_angstrom": 10.939, "positions_angstrom": {"Al": [[6.806, 3.183, 9.801], [8.755, 3.121, 1.526], [4.746, 1.295, 3.274], [10.73, 5.263, 2.582], [10.469, 4.899, 6.801], [9.575, 9.553, 1.828], [7.472, 0.507, 2.122], [0.859, 6.835, 10.424], [2.013, 5.062, 8.228], [7.77, 5.549, 3.355]], "Mg": [[9.707, 4.251, 9.372], [2.89, 3.664, 2.544], [4.897, 6.466, 1.737]], "O": [[9.072, 4.693, 2.355], [6.856, 2.957, 6.574], [6.67, 0.094, 6.4], [1.227, 1.036, 0.624], [3.134, 5.612, 2.376], [8.984, 4.207, 7.439], [7.126, 3.319, 0.655], [2.145, 0.083, 5.677], [2.656, 4.968, 6.639], [6.877, 9.095, 4.597], [10.458, 0.141, 9.877], [2.563, 7.037, 0.209], [5.633, 6.831, 9.403], [4.782, 4.059, 5.4], [1.856, 7.924, 2.633], [8.051, 2.36, 8.9], [10.878, 4.196, 5.297], [10.928, 1.705, 4.507], [5.464, 9.247, 10.541], [4.331, 1.26, 4.914], [10.62, 10.501, 6.062], [4.192, 10.937, 7.252], [3.048, 2.836, 0.555], [1.049, 8.751, 9.949], [5.033, 2.911, 2.54], [3.101, 2.374, 6.835], [8.073, 7.223, 3.162], [0.693, 3.726, 2.81], [10.514, 9.117, 3.16], [10.928, 6.514, 3.744], [7.841, 9.649, 2.233], [6.278, 0.413, 3.552], [5.899, 9.021, 7.922], [7.3, 4.941, 4.894], [1.672, 6.764, 8.696], [8.591, 0.23, 4.617], [5.627, 8.048, 2.43], [1.211, 8.537, 5.081], [7.378, 4.833, 9.539], [5.106, 2.896, 9.674], [2.99, 4.554, 9.527], [6.292, 0.58, 0.803], [3.599, 8.517, 8.917], [3.807, 0.375, 10.761], [9.659, 0.332, 1.392], [7.981, 7.014, 8.285], [5.972, 0.383, 9.093], [6.354, 5.208, 2.367], [9.942, 2.653, 0.216], [6.099, 5.399, 7.246], [9.805, 8.787, 8.583], [2.364, 3.294, 4.536], [4.844, 4.648, 0.55], [0.443, 4.321, 8.235], [9.876, 8.799, 0.303], [9.286, 1.742, 6.609], [0.625, 5.987, 1.164], [1.543, 9.265, 7.493], [8.116, 2.029, 2.619], [10.266, 6.619, 7.025], [10.181, 6.347, 9.7], [3.269, 0.999, 2.35]], "Si": [[5.718, 10.61, 7.644], [0.685, 3.17, 4.36], [5.399, 10.884, 10.577], [10.566, 1.094, 0.288], [2.831, 1.201, 0.82], [6.787, 5.993, 8.583], [7.066, 10.668, 4.872], [8.274, 2.752, 7.337], [0.593, 8.01, 3.683], [1.137, 9.819, 6.036], [3.277, 3.706, 5.902], [6.28, 4.378, 5.982], [10.449, 9.453, 9.9], [9.579, 7.179, 8.356], [3.435, 0.913, 6.166], [5.89, 3.889, 1.596], [7.009, 8.427, 3.089], [9.87, 0.83, 5.416], [3.961, 3.725, 10.418], [2.059, 8.349, 8.667], [5.169, 8.362, 9.215], [2.121, 6.654, 1.691]]}}, "structure_relaxed_by_dft": {"cubic_cell_side_angstrom": 10.901, "positions_angstrom": {"Al": [[6.798, 3.145, 9.769], [8.727, 3.128, 1.533], [4.731, 1.288, 3.272], [10.704, 5.245, 2.58], [10.423, 4.89, 6.745], [9.514, 9.504, 1.838], [7.481, 0.526, 2.127], [0.856, 6.798, 10.381], [1.999, 5.047, 8.175], [7.749, 5.535, 3.349]], "Mg": [[9.644, 4.248, 9.313], [2.885, 3.638, 2.526], [4.871, 6.43, 1.705]], "O": [[9.046, 4.693, 2.352], [6.812, 2.929, 6.554], [6.664, 0.096, 6.388], [1.205, 1.002, 0.65], [3.116, 5.584, 2.381], [8.931, 4.205, 7.373], [7.108, 3.306, 0.653], [2.14, 0.11, 5.676], [2.626, 4.979, 6.579], [6.816, 9.051, 4.593], [10.406, 0.144, 9.848], [2.572, 6.999, 0.198], [5.615, 6.793, 9.396], [4.761, 4.056, 5.358], [1.857, 7.927, 2.598], [8.055, 2.345, 8.865], [10.819, 4.168, 5.246], [10.893, 1.671, 4.458], [5.472, 9.212, 10.533], [4.331, 1.271, 4.914], [10.581, 10.448, 6.042], [4.188, 0.009, 7.251], [3.025, 2.812, 0.54], [1.033, 8.711, 9.931], [4.999, 2.898, 2.532], [3.092, 2.393, 6.829], [8.05, 7.208, 3.151], [0.696, 3.701, 2.77], [10.479, 9.097, 3.162], [0.029, 6.493, 3.736], [7.792, 9.618, 2.236], [6.261, 0.416, 3.54], [5.888, 8.981, 7.909], [7.286, 4.925, 4.886], [1.67, 6.742, 8.659], [8.565, 0.199, 4.578], [5.587, 8.009, 2.415], [1.254, 8.517, 5.065], [7.37, 4.797, 9.503], [5.098, 2.874, 9.633], [2.979, 4.53, 9.469], [6.287, 0.606, 0.814], [3.593, 8.501, 8.917], [3.797, 0.362, 10.724], [9.569, 0.331, 1.395], [7.943, 6.989, 8.239], [5.981, 0.386, 9.078], [6.335, 5.189, 2.363], [9.903, 2.647, 0.231], [6.056, 5.368, 7.231], [9.761, 8.769, 8.543], [2.352, 3.268, 4.51], [4.817, 4.624, 0.547], [0.428, 4.309, 8.181], [9.816, 8.761, 0.311], [9.256, 1.733, 6.56], [0.617, 5.973, 1.154], [1.541, 9.252, 7.489], [8.084, 2.06, 2.65], [10.226, 6.608, 6.966], [10.142, 6.334, 9.646], [3.255, 0.989, 2.356]], "Si": [[5.715, 10.572, 7.633], [0.678, 3.139, 4.321], [5.395, 10.85, 10.558], [10.51, 1.088, 0.302], [2.812, 1.176, 0.824], [6.761, 5.961, 8.559], [7.034, 10.622, 4.856], [8.246, 2.736, 7.295], [0.614, 7.999, 3.674], [1.149, 9.793, 6.026], [3.259, 3.708, 5.864], [6.253, 4.357, 5.96], [10.395, 9.417, 9.872], [9.54, 7.165, 8.3], [3.435, 0.929, 6.166], [5.871, 3.869, 1.595], [6.964, 8.397, 3.08], [9.836, 0.808, 5.377], [3.944, 3.7, 10.368], [2.058, 8.327, 8.653], [5.161, 8.328, 9.209], [2.12, 6.635, 1.683]]}}, "run_times": ["melt and quench on the learned potential PET-MAD-S 1.6 (with VASP's single points, to correct its pressure), 6 runs (97 to 100 atoms): 4,605 to 7,451 s each on 4 vCPUs (AMD EPYC).", "r²SCAN+rVV10 relaxation in VASP, 6 runs (97 to 100 atoms): 193 to 516 s each on 16 vCPUs (AMD EPYC, Intel Xeon).", "r²SCAN response to a field in VASP, 4 runs (99 to 100 atoms): 630 to 1,419 s each on 16 vCPUs (AMD EPYC, Intel Xeon).", "r²SCAN response to a field in VASP (again, by damped steps, as the Born charges had missed their sum rule), 2 runs (99 atoms): 1,559 to 1,832 s each on 16 vCPUs (AMD EPYC).", "r²SCAN+rVV10 force constants in VASP, 4 runs (99 to 100 atoms): 534 to 921 s each on 16 vCPUs (AMD EPYC).", "r²SCAN+rVV10 elastic constants in VASP, 6 runs (97 to 100 atoms): 649 to 1,152 s each on 16 vCPUs (AMD EPYC, Intel Xeon).", "HSE06 levels in VASP, 4 runs (99 to 100 atoms): 140 to 212 s each on 16 vCPUs (AMD EPYC).", "r²SCAN optical spectrum in VASP, 4 runs (99 to 100 atoms): 348 to 757 s each on 16 vCPUs (AMD EPYC, Intel Xeon)."]}